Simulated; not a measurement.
{"formula": "SrBeGe2O6", "space_group": "C2/c", "property": "relaxed structure and formation energy", "method": {"name": "r²SCAN", "program": "dft", "known_error": "On oxides and halides in our tests, it missed measured formation enthalpies by 0.07 eV per atom and volumes by 1% on average. Its competing phases and elements may have used any of our builds. Put on one zero, their energies agreed within 0.13 meV per atom in nine of ten, but about one magnetic run in fifty ended in another state."}, "notes": ["A learned potential took the relaxation's first steps, and DFT finished it. No distortion of lower symmetry was looked for, except any that an order of spins or orbitals brings, so the crystal may be unstable against one.", "The hull is built from a list of measured and predicted phases of these elements, in the same method. Most of those were relaxed by a learned potential and then loosely by DFT, which in a few left the potential's cell as it was.", "A label such as O1 counts that element's sites, in the structure's order.", "The formation energy is relative to fcc Sr (ferromagnetic in r²SCAN, unlike the real metal; the moments lower that metal by about 8 meV per Sr atom), hcp Be, diamond Ge and O₂ molecules.", "Our list of phases has no other structure of this formula, so none was compared.", "The gap in r²SCAN is typically 20 to 30% too narrow, by our tests."], "values": {"formation_energy_eV_per_atom": -2.352, "energy_above_hull_meV_per_atom": 59, "cohesive_energy_eV_per_atom": 5.39, "band_gap_eV": 3.87, "gap_is_direct": false, "least_direct_gap_eV": 3.97, "density_g_per_cm3": 4.27, "volume_Å3_per_atom": 13.14, "magnetic_order": "none", "dimensions_of_bonding": 3, "is_polar": false, "nearest_neighbours_Å": {"Be–O": 1.6, "Ge–O": 1.71, "Sr–O": 2.43}, "neighbours": {"Sr": "10 O (6 at 2.43 to 2.62 and 4 at 3.20 to 3.30 Å) and 2 Be at 3.00 Å [1 more Be at 3.27 Å]", "Be": "4 O (2 at 1.60 and 2 at 1.65 Å) [BeO₄ tetrahedron, angles 105 to 122°]", "Ge": "4 O at 1.71 to 1.82 Å [GeO₄ tetrahedron, angles 98 to 122°]", "O1": "1 Be at 1.60 Å, 1 Ge at 1.71 Å and 1 Sr at 2.43 Å", "O2": "1 Be at 1.65 Å, 1 Ge at 1.74 Å and 2 Sr at 2.46 and 2.62 Å", "O3": "2 Ge at 1.78 and 1.82 Å (136° apart) and 2 Sr at 3.20 and 3.30 Å"}, "shortest_distances_of_other_pairs_Å": {"Be–Ge": 3.08, "Ge–Ge": 3.33, "Sr–Ge": 3.59}, "lowest_mixture_of_other_formulas": [{"formula": "Sr2BeGe2O7", "space_group": "P-42_1m", "share_of_atoms": 0.462, "formation_energy_eV_per_atom": -2.606, "structure_is_by_analogy": true}, {"formula": "SrGe4O9", "space_group": "P321", "share_of_atoms": 0.323, "formation_energy_eV_per_atom": -2.076, "structure_is_from": "the Materials Project"}, {"formula": "Be2GeO4", "space_group": "R-3", "share_of_atoms": 0.215, "formation_energy_eV_per_atom": -2.494, "structure_is_from": "the Materials Project"}], "energy_above_that_mixture_meV_per_atom": 59}, "structure": {"cell": {"a": 10.526, "b": 9.489, "c": 5.946, "beta": 117.74}, "sites": [["Sr", "4e", 0, 0.1505, 0.25], ["Be", "4e", 0, 0.8064, 0.25], ["Ge", "8f", 0.2032, 0.421, 0.1389], ["O", "8f", 0.0991, 0.2748, 0.0097], ["O", "8f", 0.1105, 0.0885, 0.7027], ["O", "8f", 0.1633, 0.4473, 0.4021]], "relaxed_in": "r²SCAN", "before_relaxation": {"source": "a calculated one from the Alexandria database", "space_group": "C2/c", "cell": {"a": 10.611, "b": 9.747, "c": 5.982, "beta": 117.56}, "sites": [["Sr", "4e", 0, 0.1439, 0.25], ["Be", "4e", 0, 0.8021, 0.25], ["Ge", "8f", 0.2023, 0.4192, 0.1371], ["O", "8f", 0.0956, 0.2764, 0.0123], ["O", "8f", 0.1109, 0.0929, 0.7058], ["O", "8f", 0.1646, 0.4497, 0.403]]}}, "notes_on_the_results": {"notes": ["Through its 10 O, Sr shares edges with 4 Sr, 3 Be and 6 Ge, and corners with 2 Ge. Through its 4 O, Be shares edges with 3 Sr, and corners with 4 Ge. Through its 4 O, Ge shares edges with 3 Sr, and corners with 1 Sr, 2 Be and 2 Ge (Ge–O–Ge 136°).", "No moments survive from a start with parallel spins.", "The band gap is indirect, from the zone-boundary point k = (0, 1, 0) to Γ. The least direct gap lies at Γ. Here k is in the reciprocal axes of the conventional cell."]}, "run_times": {"relaxation_and_ground_state": ["The learned potential PET-MAD, first guess at the structure, which DFT may not use (20 atoms): 15 s on 4 vCPUs (AMD EPYC).", "r²SCAN single point (20 atoms, 36 k-points, spin-polarised): 24 s on 4 vCPUs (Intel Xeon).", "r²SCAN single point (20 atoms, 168 k-points): 13 s on 16 vCPUs (Intel Xeon).", "r²SCAN relaxation (20 atoms, 36 k-points, 6 steps): 10 s on 16 vCPUs (Intel Xeon).", "r²SCAN single point with band energies (20 atoms, 36 k-points, bands at 87 k-points): 15 s on 16 vCPUs (Intel Xeon).", "r²SCAN single point with band energies (20 atoms, 36 k-points, bands at 10 k-points): 17 s on 4 vCPUs (Intel Xeon).", "Together these used 14 vCPU-minutes."]}}